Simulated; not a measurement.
{"formula": "Rb3PdH5", "space_group": "P4/mbm", "property": "effective masses", "method": {"name": "r²SCAN without spin–orbit coupling or phonons, as the bare bands' conductivity masses, averaged over each edge's carriers at 300 K", "program": "The DFT code and BoltzTraP2 26.3.1", "known_error": "In our tests against HSE06 with spin–orbit coupling, r²SCAN's mean masses were 8% off for the electrons of 12 semiconductors and 13% off for the holes of nine, which were mostly too light."}, "notes": ["A carrier's mass is the harmonic mean over directions.", "The distance to the next band is the least at one k-point, among the states within 0.1 eV of the edge.", "The remaining notes are on the crystal's structure and ground state.", "The gap in r²SCAN is typically 20 to 30% too narrow, by our tests."], "structure": {"cell": {"a": 7.727, "c": 6.024}, "sites": [["Rb", "2a", 0, 0, 0], ["Rb", "4h", 0.1841, 0.6841, 0.5], ["Pd", "2d", 0, 0.5, 0], ["H", "2b", 0, 0, 0.5], ["H", "8k", 0.3922, 0.8922, 0.1911]], "relaxed_in": "r²SCAN", "starting_structure": "a measured one, of the deuterated compound, from the Crystallography Open Database"}, "values": {"electron_mass_mₑ": 1.3, "electron_masses_by_direction_mₑ": {"in the ab plane": 1.3, "along c": 1.3}, "electron_density_of_states_mass_mₑ": 2.2, "effective_density_of_conduction_states_at_300_K_per_cm3": 8e+19, "conduction_bottom_at": "Z", "distance_to_the_next_conduction_band_eV": 0.0, "hole_mass_mₑ": 1.2, "hole_masses_by_direction_mₑ": {"in the ab plane": 1.2, "along c": 1.2}, "hole_density_of_states_mass_mₑ": 1.1, "effective_density_of_valence_states_at_300_K_per_cm3": 3e+19, "valence_top_at": "Z", "distance_to_the_next_valence_band_eV": 0.44}, "ground_state": {"method": "r²SCAN", "program": "dft", "energy_above_hull_meV_per_atom": 0, "magnetic_order": "none"}, "notes_on_the_results": {"notes": ["Two bands meet at the conduction bottom."]}, "run_times": {"this_property": ["r²SCAN single point with band energies (18 atoms, 36 k-points, bands at 26 k-points): 15 s on 4 vCPUs (AMD EPYC).", "r²SCAN single point with band energies, 5 runs (18 atoms, 36 k-points): from 8 s (bands at 41 k-points) to 17 s (bands at 320 k-points) on 16 vCPUs (AMD EPYC), summing to 59 s.", "BoltzTraP2, band interpolation and Boltzmann transport (18 atoms, 4 bands, 424 irreducible k-points): 6 s on 4 vCPUs (AMD EPYC).", "Together these used 17 vCPU-minutes."]}}